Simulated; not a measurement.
{"formula": "NaMnAlF6", "space_group": "P-31c", "property": "orbital make-up of the electronic states", "method": {"name": "r²SCAN+U (U = 1.7 eV on Mn), with Löwdin's projections of the states", "program": "our DFT code", "known_error": "In our tests on eleven compounds of Cr to Ni, VASP's U, which acts on other orbitals than our DFT code's, gave the d states 1 to 9 points more of the valence edge, in one made the lowest empty state another band's, and moved the d states' centre up by up to 0.4 eV and the anion's p down by up to 0.6 in the five where those were compared, while another choice of orbitals often changes a share by 10 to 60% of itself."}, "notes": ["Our DFT code projects the states on free atoms' orbitals, made orthogonal by Löwdin's method, and our own script averages over energy, so counts and shares are approximate.", "A shell's centre is the mean energy of the middle 80% of its filled states, over all its element's atoms, and its marks are the means around their 10% and 90% points. Its count includes its share of the bonds, so a formally empty shell has one too.", "What a shell has below the lowest energy that is counted, as in the 2s bands of N, O and F, is left out, so its count can be short.", "Energies are from the valence-band top, and states are counted down to −12 eV. A shell may have gaps between its marks, so its centre is a mean and needn't be a level. Weight in a distant band can pull a mark far out, and the centre too.", "The U lowers the filled states of the shell that it acts on and raises the empty ones, so these figures depend on its size.", "The shares of the highest filled and the lowest empty state are means over any states that are degenerate with them. Those within 0.3 eV can differ, since a flatter band nearby can outweigh that state.", "The remaining notes are on the crystal's structure and ground state.", "In our tests on five chlorides and bromides, the gap in r²SCAN with a U was up to 1.5 eV too narrow. We have tested no fluoride, whose gap may be several eV too narrow.", "r²SCAN+U can choose the wrong magnetic order, or give one to a crystal that really has none."], "caution": "Some of these results are doubtful; see the notes after them.", "structure": {"cell": {"a": 5.234, "c": 8.795}, "sites": [["Na", "2c", "1/3", "2/3", 0.25], ["Mn", "2b", 0, 0, 0], ["Al", "2d", "2/3", "1/3", 0.25], ["F", "12i", 0.0589, 0.3723, 0.6321]], "relaxed_in": "r²SCAN+U (U = 1.7 eV on Mn)", "starting_structure": "a calculated one from the Alexandria database"}, "values": {"filled_shells": {"Mn 3d": {"electrons_per_atom": 5.1, "centre_eV": -1.26, "lower_mark_eV": -4.4, "upper_mark_eV": 0.0}, "Al 3p": {"electrons_per_atom": 0.5, "centre_eV": -5.09, "lower_mark_eV": -5.6, "upper_mark_eV": -3.6}, "F 2p": {"electrons_per_atom": 5.7, "centre_eV": -3.76, "lower_mark_eV": -5.6, "upper_mark_eV": -2.3}}, "shares_within_0.3_eV_of_the_valence_band_top_percent": {"Mn 3d": 73, "F 2p": 24, "the rest": 2}, "shares_within_0.3_eV_of_the_conduction_band_bottom_percent": {"F 2p": 3, "Mn 3d": 2, "Al 3p": 2, "the rest": 93}, "shares_of_the_highest_filled_state_percent": {"Mn 3d": 73, "F 2p": 25, "the rest": 2}, "shares_of_the_lowest_empty_state_percent": {"Mn 3d": 1, "F 2p": 1, "the rest": 97}}, "ground_state": {"method": "r²SCAN+U", "program": "our DFT code", "energy_above_hull_meV_per_atom": 18, "magnetic_order": "antiferromagnetic", "kind_of_order_is_decided_in_this_method": false}, "notes_on_the_results": {"notes": ["The rest of the states lies in shells that aren't named, such as most elements' outer s, or in no orbital, as between the atoms. At the conduction-band bottom it is so large that the named shells are a poor description. Most metals' empty p shells aren't projected on, so their neighbours' counts and shares take in part of that weight.", "The remaining notes are on the crystal's structure and ground state.", "The magnetic order is undecided, since the lowest states are too close to rank with confidence.", "The gap depends on the order: in r²SCAN+U and on the same k-points, another state, with a net moment of 5.0 μB per formula unit, has a gap that is 0.42 eV narrower."]}, "run_times": {"this_property": ["Our DFT code, r²SCAN+U single point with density of states (18 atoms, 108 k-points, 1,008-point k-mesh for the density of states, spin-polarised): 50 s on 16 vCPUs (Intel Xeon)."]}}